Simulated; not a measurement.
{"title": "Selective deposition: AlMe₂(OiPr) [isopropoxodimethylaluminium] on a layer of the inhibitor AcOH [acetic acid] on bare Ru(0001)", "layer": {"each_molecule_binds_by": "AcOH → C₂H₃O₂* + ½ H₂", "molecules_in_the_full_cell": 12, "molecules_per_nm2": 7.6, "note": "The layer is taken as given here, whether or not it would form and last at a process's temperature."}, "notation": "A star marks what is bound to the surface, and an inhibitor's group is written as its formula in square brackets.", "series": [{"series": "Selective deposition: AlMe₂(OiPr) [isopropoxodimethylaluminium] on a layer of AcOH [acetic acid] on each surface", "what_changes": "the surface"}, {"series": "Selective deposition: each precursor on a layer of AcOH [acetic acid] on bare Ru(0001)", "what_changes": "the precursor"}, {"series": "Selective deposition: AlMe₂(OiPr) [isopropoxodimethylaluminium] on a layer of each inhibitor on bare Ru(0001)", "what_changes": "the inhibitor"}], "method": {"slab": "The slab was cut from the bulk crystal, with 4 atomic layers. The lowest 2 are held at the bulk's places. Its pattern was then repeated in a wider cell. Learned potentials proposed the layer's packing. For this record DFT relaxed all but the 50 held atoms of the slab's 184 (Ru₁₀₀C₂₄H₃₆O₂₄), in a periodic cell of 13.49 by 13.49 Å at 120° (1.57 nm²) that is 30 Å high. Those atoms and that height are the full layer's.", "dft": "Plane-wave PAW DFT, with a cutoff of 540 eV (around which the plane waves fade out), a 2×2 mesh of k-points shifted from Γ by 0.5 and 0.5 of a step, Gaussian smearing of 0.2 eV and a dipole correction. Each gas is one molecule in a box, at the same cutoff. Structures were converged on r²SCAN+rVV10's own forces, to 0.05 eV/Å, or at worst 0.1, unless a doubt says otherwise, by our optimiser, in which a learned potential only chooses the next point. Each energy is then a single point with a search for lower electronic states, magnetic ones included. The values in optB88-vdW and rev-vdW-DF2 are such single points on r²SCAN+rVV10's structures, and not those methods' own minima or saddles.", "search": "The structures were proposed by the potential PET-MAD (PET-MAD-S 1.6, learned from r²SCAN without spin), with D3(BJ) added. For binding, the whole precursor was dropped on the layer from up to 26 starts, and the lowest were briefly annealed with the layer. A reaction's own start counts as bound too, unless the potential's way in to it has a hump that would hinder it. A lower start behind such a hump is noted, or listed as a reaction if it binds by over 1.8 eV. Each search's energies count from the lowest, in DFT, of a few forms of the layer alone, among them any lower one that it had itself made. These reactions were searched, unless a note says otherwise: the sort that is fastest on the clean face and up to two others, at the roomiest places that the layer leaves, and the likeliest of a few sorts of attack on the inhibitor. For each, the precursor was lowered into the layer from up to 26 starts, held with its bonds half made, and annealed. The lowest structures were climbed to saddles, or scanned along those bonds. Where the top was low, the precursor was also drawn back out by stages, to look for a higher point on its way in. DFT then converged the best path's top and its products, but didn't follow the path between them. A saddle has a negative curvature in DFT along the reacting bonds, and may have soft unstable motions besides. Where none was reached, the top is a structure that springs held, without the springs' energy, which can lie above or below the true saddle. Where the way in has a top too, the values are for the one whose free energy at 500 K is estimated to be higher, and each rate takes whichever is higher by its own method and temperature. A second learned potential also annealed some of the best structures, and its structure is used where DFT found that clearly lower. A lower pose or path, or another reaction altogether, may exist.", "states": "All of these are r²SCAN+rVV10's, unless a key names another method. An atom's number is its place in the cell, and a bonded neighbour is any atom within about 1.3 times the sum of the covalent radii, which at a saddle can be a mere contact. Energies count from the surface before the step, with any arriving gas far away. The dipole is the whole cell's, and is positive where its positive end is on top. The room above a site is the mean distance to the inhibitors' nearest heavy atom from points 1.5, 3 and 4.5 Å above it, each counted up to 6 Å. Positions are those of the precursor and the atoms that hold it, with the vacuum along +z.", "rates": "Rates are by transition-state theory, from each named method's energies on r²SCAN+rVV10's structures, with a value for each temperature. The spread is the range of the methods' logarithms. rev-vdW-DF2 and optB88-vdW are close kin, so their agreement shows little. Gases are ideal, with their translation, rigid rotation, symmetry number and spin. Estimated vibrations come from a rule of ours, which turns a gas's rigid motions into soft vibrations and is fitted to calculated ones, so their prefactors are only typical ones. On 919 calculated states, most of them outside that fit, it misses the free energy's thermal part by 12% on average (about 13-fold in a rate at 280 °C), and by far more with bulky ligands, so it's shifted to match a like calculated state where there is one. For a bulky precursor that is bonded or reacting on an insulator's layer, that shift instead comes from fits of ours to how tightly its structure is held, made on about 4,000 calculated states. With each face left out in turn, they miss those states' thermal part by 5% on average (about threefold in a rate at 250 °C). They're less sure in the most crowded states, and at a top that is no saddle. On a conductor's layer the same fits are used, and are less sure, since they were made on insulators. They're corrected there by half of their mean miss on the clean face, for that precursor or else for others. Every site is taken to cover 0.2 nm², to match the calculated one, to ignore its neighbours and to trap each molecule that strikes it while it's empty. Desorption follows from that by detailed balance. “At once” marks a constant over kT/h, about 10¹³ s⁻¹, where this theory fails and no spread is given. A reaction's rate is how fast an unreacted site is converted for good, if that were its only reaction. A product can fall back until its by-product leaves, or until a further step uses it up, which is assumed to take a second. Only the time that a site spends unreacted is counted, so a rate can exceed that step's. The rate includes the wait for a molecule, so it can't exceed the collisions, and methods that all reach that limit may still differ on the barrier. Tunnelling, other conformers and a weakly bound molecule's free gliding are left out, so the spread isn't the whole error. These are single steps on an ideal face, and not rates of growth."}, "known_errors": ["This method's transition states missed our check against measurements: r²SCAN+rVV10 put 18 of 19, mostly of small molecules on silicon and metals, lower against the gas than experiments do, and was off by 0.38 eV on average (76% of their mean size, or 3.7 decades in a rate at 250 °C), and rev-vdW-DF2 by 0.30 eV (59%). A second check judged r²SCAN+rVV10's mean errors by pass marks that we fixed beforehand. Its measurements are mostly of small molecules, and its desorptions mostly of weakly bound ones, near 200 K. The 55 free-energy barriers to desorption from metals were 22% off, mostly too high, which passes, but is no better than guessing one value for all (rev-vdW-DF2 was 30% off, mostly too low, and misses). Without Au and Ag r²SCAN+rVV10's error is 32%, which would miss. The 31 on bare oxides and graphite were 18% off, which passes (rev-vdW-DF2 was 29% off, and misses). The 20 prefactors of desorption were 1.5 decades off, mostly too high, which only just passes, but is no better than guessing one value for all. The 16 free-energy barriers to a first reaction on metals were 26% off, mostly too low, which misses (rev-vdW-DF2 was 26% off, mostly too low, and misses). The 14 free-energy barriers to a layer's decomposition on metals were 51% off, mostly too high, which misses, and is no better than guessing one value for all (rev-vdW-DF2 was 50% off, and misses). The worst was four times too high, in a perfect layer that left its fragments no free site, and 3 more layers gave no value. The 10 chances that a precursor reacts at a collision were 4.2 decades off, too high in 8, which misses, and is no better than guessing one value for all (rev-vdW-DF2 was 4.0 decades off, too high in 8, and misses). About half of those references are our estimates from the dose that saturates a face, whereas the calculation is for its best site. The 12 chances that H₂ or CH₄ reacts at a collision with a metal were 1.6 decades off, too high in 12, which passes (rev-vdW-DF2 was 1.0 decades off, too high in 10, and passes). The 43 full layers' densities were 27% off, which misses. On metals the outcome was right for 42 of 43 molecules that react on heating, and 18 of 27 that leave whole, which misses. Another 5 of its slowest cases hadn't ended. No rate was checked for a precursor of Mo, Ru or Hf, on a native oxide, or for any precursor on a layer.", "The layer is one packing in a small periodic cell, on an ideal slab, and a missing molecule repeats in every cell. A real layer has a range of gaps, and boundaries and dirt, and can spread aside to make room. A co-reactant can also change it, as by hydrolysing a silane's remaining ligands. So these numbers don't say whether a real film grows. No barrier in a layer has been checked against a measurement.", "Forty cases on layers were searched again, from another seed and with twice the effort. In r²SCAN+rVV10, 76 bound states moved by 0.06 eV on average (5% of the binding), and three were lower by 0.2 to 0.9 eV. 126 reactions' tops moved by 0.15 eV (13% of their mean distance from the gas's level): 12 were lower by 0.2 to 1.3 eV, and 14 higher by 0.2 to 1.0. So the fastest rate at 250 °C moved over a hundredfold on 17 of 75 faces. Both searches share their potentials and their rules for sites, and can miss the same path.", "Outside the rates, energies are electronic ones, extrapolated to no smearing, with no zero-point, thermal or entropy terms and no spin–orbit coupling. They hold for this slab and coverage, and the slab's size wasn't varied for this case.", "These are calculated steps on ideal slabs, and no forecast of whether or where a film grows, even where the methods agree. A rule that we built on such steps called 22 of 50 published cases of selective deposition rightly (44%), where always saying “no selectivity” gets 25."], "on_the_full_layer": {"the_layer_alone": {"room_above_the_roomiest_site_Å": 2.2, "work_function_eV": 3.01, "dipole_e_Å": 1.8}, "binding": {"doubts": ["Some of these results are doubtful; see the notes after them."], "value": {"quantity": "adsorption energy of the whole precursor, which is negative where it binds", "eV": {"r²SCAN+rVV10": -1.09, "optB88-vdW": -1.04, "rev-vdW-DF2": -0.83}, "agreement": "The slab's 3 methods with dispersion agree on the sign, and span 0.26 eV, or 24% of r²SCAN+rVV10's value."}, "held_by": "bonding of its Al to an inhibitor's O", "shortest_distances_Å": {"its Al to an inhibitor's O": 1.84}, "height_of_its_Al_above_the_undisturbed_layer's_highest_heavy_atom_Å": 1.8, "bader_charge_of_the_bound_molecule_e": 0.01, "notes_on_the_results": {"doubts": ["The search moved inhibitors by up to 2.4 Å across the face, and the energies include that. No barrier to those moves was calculated, so the layer may block more than this shows."]}}, "reactions": [{"sort": "scission of its Al–Me bond", "equation": "AlMe₂(OiPr) → AlMe(OiPr)* + Me*"}, {"sort": "an attack at the O that anchors the inhibitor, with a ligand going to the face's Ru", "equation": "[C₂H₃O₂]* + AlMe₂(OiPr) → Me* + [C₂H₃O₂]AlMe(OiPr)*", "outcome": "DFT converged a saddle, which in the learned potential leads from the whole precursor to the products. On the way in between the inhibitors, the potential found no hump that lay above both its own top of the reaction and a level 1.1 eV under the gas.", "values": [{"quantity": "energy of the saddle, from the layer and the gas apart", "eV": {"r²SCAN+rVV10": 0.59, "optB88-vdW": 0.8, "rev-vdW-DF2": 1.01}, "agreement": "The slab's 3 methods with dispersion agree on the sign, and span 0.42 eV, or 71% of r²SCAN+rVV10's value."}, {"quantity": "barrier, from the bound precursor to the saddle", "eV": {"r²SCAN+rVV10": 1.68, "optB88-vdW": 1.84, "rev-vdW-DF2": 1.84}, "agreement": "The slab's 3 methods with dispersion span 0.16 eV, or 10% of r²SCAN+rVV10's value."}, {"quantity": "reaction energy with all the products on the surface, from the layer and the gas apart", "eV": {"r²SCAN+rVV10": -0.84, "optB88-vdW": -0.68, "rev-vdW-DF2": -0.48}, "agreement": "The slab's 3 methods with dispersion agree on the sign, and span 0.36 eV, or 43% of r²SCAN+rVV10's value."}], "states": [{"state": "the reaction's top", "energy_eV": 0.59, "lengths_Å": {"Al185–O111": 2.59, "Al185–C186": 2.4, "C186–Ru81": 3.33, "O111–Ru81": 2.44}, "height_of_its_Al_above_the_undisturbed_layer's_highest_heavy_atom_Å": 0.1, "bonded_neighbours_Å": {"Ru81": "9 Ru at 2.58 to 2.71", "O111": "C109 1.27", "Al185": "O197 1.74, O166 1.80, C190 1.96, C186 2.40", "C186": "H187 1.08, H189 1.08, H188 1.09, Ru82 2.18, Al185 2.40"}, "bader_charges_e": {"Ru81": 0.17, "O111": -1.26, "Al185": 2.48, "C186": -0.46}, "work_function_eV": 3.3, "dipole_e_Å": 1.55}, {"state": "the products on the surface", "energy_eV": -0.84, "lengths_Å": {"Al185–O111": 1.81, "Al185–C186": 3.64, "C186–Ru81": 2.31, "O111–Ru81": 3.64}, "height_of_its_Al_above_the_undisturbed_layer's_highest_heavy_atom_Å": 0.8, "bonded_neighbours_Å": {"Ru81": "C186 2.31, 9 Ru at 2.54 to 2.77", "O111": "C109 1.28, Al185 1.81", "Al185": "O197 1.73, O166 1.79, O111 1.81, C190 1.96", "C186": "H187 1.11, H189 1.11, H188 1.11, Ru82 2.21, Ru77 2.27, Ru81 2.31"}, "bader_charges_e": {"Ru81": 0.15, "O111": -1.4, "Al185": 2.53, "C186": -0.43}, "work_function_eV": 3.43, "dipole_e_Å": 1.44}], "positions_Å": {"the reaction's top": "Ru81 10.80 3.15 12.34; Ru82 8.11 3.07 12.33; C109 11.44 4.60 15.07; O111 10.95 3.47 14.75; O166 9.90 0.68 15.95; Al185 9.45 2.32 16.51; C186 8.27 2.81 14.48; H187 7.28 2.96 14.89; H188 8.62 1.79 14.59; H189 8.99 3.59 14.71; C190 7.84 2.29 17.65; H191 7.56 3.26 18.08; H192 8.03 1.62 18.49; H193 6.98 1.91 17.11; C194 11.83 3.55 19.55; C195 10.77 2.62 18.96; C196 11.01 1.19 19.41; O197 10.79 2.71 17.56; H198 11.62 4.59 19.31; H199 12.81 3.29 19.15; H200 11.86 3.46 20.64; H201 9.79 2.94 19.35; H202 10.28 0.51 18.95; H203 12.01 0.86 19.11; H204 10.93 1.09 20.50"}}], "not_searched": ["The clean face's reaction AlMe₂(OiPr) → C₅H₁₂AlO* + H*, by C–H scission wasn't searched here."], "rates": {"celsius": [150, 250, 350], "gas_pressure_Pa": 10, "log10_collisions_with_a_site_per_second": [4.4, 4.3, 4.3], "the_whole_molecule": {"vibrations": "estimated", "entropy_of_adsorption_J_per_mol_K_at_250_C_and_1_bar": -225, "desorption": {"log10_prefactor_per_second_at_250_C": 19.8, "arrhenius_activation_energy_eV_at_250_C": {"r²SCAN+rVV10": 1.03, "rev-vdW-DF2": 0.77, "optB88-vdW": 0.98}, "log10_rate_constant_per_second": {"r²SCAN+rVV10": [7.6, 9.9, 11.5], "rev-vdW-DF2": [10.7, 12.4, "at once"], "optB88-vdW": [8.1, 10.4, 11.9], "spread": [3.1, 2.5, null]}}, "log10_share_of_sites_taken_if_it_did_not_react": {"r²SCAN+rVV10": [-3.2, -5.6, -7.2], "rev-vdW-DF2": [-6.3, -8.1, -9.3], "optB88-vdW": [-3.8, -6.1, -7.6], "spread": [3.1, 2.5, 2.1]}}, "reactions": [{"equation": "AlMe₂(OiPr) → AlMe(OiPr)* + Me*"}, {"equation": "[C₂H₃O₂]* + AlMe₂(OiPr) → Me* + [C₂H₃O₂]AlMe(OiPr)*, where the inhibitor's group is in square brackets", "note": "By r²SCAN+rVV10 at 350 °C its product mostly falls back, so its rate rests on the assumed further step, and would be higher if that is quicker.", "vibrations": "estimated", "over_its_transition_state_from_the_bound_molecule": {"log10_prefactor_per_second_at_250_C": 10.0, "arrhenius_activation_energy_eV_at_250_C": {"r²SCAN+rVV10": 1.69, "rev-vdW-DF2": 1.84, "optB88-vdW": 1.85}, "log10_rate_constant_per_second": {"r²SCAN+rVV10": [-10.1, -6.3, -3.7], "rev-vdW-DF2": [-12.0, -7.8, -4.9], "optB88-vdW": [-12.0, -7.8, -4.9], "spread": [1.9, 1.5, 1.2]}}, "log10_reverse_rate_constant_per_second": {"r²SCAN+rVV10": [-5.0, -1.8, 0.4], "rev-vdW-DF2": [-5.6, -2.3, 0.0], "optB88-vdW": [-5.6, -2.3, 0.0], "spread": [0.6, 0.5, 0.4]}, "log10_rate_of_first_reaching_its_product_per_site_per_second": {"r²SCAN+rVV10": [-13.3, -11.9, -10.9], "rev-vdW-DF2": [-18.2, -15.9, -14.2], "optB88-vdW": [-15.7, -13.9, -12.5], "spread": [4.9, 4.0, 3.3]}, "log10_rate_per_site_per_second_if_it_were_the_only_reaction": {"r²SCAN+rVV10": [-13.3, -11.9, -11.4], "rev-vdW-DF2": [-18.2, -15.9, -14.5], "optB88-vdW": [-15.7, -13.9, -12.8], "spread": [4.9, 4.0, 3.1]}}]}}, "on_the_layer_with_one_molecule_missing": {"the_layer_alone": {"room_above_the_roomiest_site_Å": 2.9, "work_function_eV": 3.06, "dipole_e_Å": 1.76}, "binding": {"doubts": ["Some of these results are doubtful; see the notes after them."], "value": {"quantity": "adsorption energy of the whole precursor, which is negative where it binds", "eV": {"r²SCAN+rVV10": -1.17, "optB88-vdW": -0.94, "rev-vdW-DF2": -0.73}, "agreement": "The slab's 3 methods with dispersion agree on the sign, and span 0.44 eV, or 38% of r²SCAN+rVV10's value."}, "held_by": "bonding of its Al to an inhibitor's O and bonding of its C to the face's Ru", "shortest_distances_Å": {"its C to the face's Ru": 2.41, "its Al to an inhibitor's O": 1.78}, "height_of_its_Al_above_the_undisturbed_layer's_highest_heavy_atom_Å": -0.2, "bader_charge_of_the_bound_molecule_e": 0.35, "notes_on_the_results": {"doubts": ["The search moved inhibitors by up to 2.0 Å across the face, and the energies include that. No barrier to those moves was calculated, so the layer may block more than this shows."]}}, "reactions": [{"sort": "scission of its Al–Me bond", "equation": "AlMe₂(OiPr) → AlMe(OiPr)* + Me*"}, {"sort": "an attack at the O that anchors the inhibitor, with a ligand going to the face's Ru", "equation": "[C₂H₃O₂]* + AlMe₂(OiPr) → Me* + [C₂H₃O₂]AlMe(OiPr)*", "outcome": "DFT converged a saddle, which in the learned potential leads from the whole precursor to the products. On the way in between the inhibitors, the potential found no hump that lay above both its own top of the reaction and a level 1.1 eV under the gas.", "values": [{"quantity": "energy of the saddle, from the layer and the gas apart", "eV": {"r²SCAN+rVV10": -0.71, "optB88-vdW": -0.53, "rev-vdW-DF2": -0.29}, "agreement": "The slab's 3 methods with dispersion agree on the sign, and span 0.42 eV, or 59% of r²SCAN+rVV10's value."}, {"quantity": "barrier, from the bound precursor to the saddle", "eV": {"r²SCAN+rVV10": 0.45, "optB88-vdW": 0.41, "rev-vdW-DF2": 0.44}, "agreement": "The slab's 3 methods with dispersion span 0.04 eV, or 9% of r²SCAN+rVV10's value."}, {"quantity": "reaction energy with all the products on the surface, from the layer and the gas apart", "eV": {"r²SCAN+rVV10": -2.02, "optB88-vdW": -1.81, "rev-vdW-DF2": -1.61}, "agreement": "The slab's 3 methods with dispersion agree on the sign, and span 0.41 eV, or 20% of r²SCAN+rVV10's value."}], "states": [{"state": "the reaction's top", "energy_eV": -0.71, "lengths_Å": {"Al178–O138": 2.53, "Al178–C179": 2.11, "C179–Ru91": 2.19}, "height_of_its_Al_above_the_undisturbed_layer's_highest_heavy_atom_Å": -0.1, "bonded_neighbours_Å": {"Ru91": "C179 2.19, 9 Ru at 2.56 to 2.72", "O138": "C137 1.27", "Al178": "O190 1.74, O152 1.85, C183 1.97, C179 2.11, H182 2.01", "C179": "H180 1.08, H181 1.09, H182 1.09, Al178 2.11, Ru91 2.19"}, "bader_charges_e": {"Ru91": 0.14, "O138": -1.27, "Al178": 2.5, "C179": -0.65}, "work_function_eV": 3.4, "dipole_e_Å": 1.45}, {"state": "the products on the surface", "energy_eV": -2.02, "lengths_Å": {"Al178–O138": 1.8, "Al178–C179": 3.86, "C179–Ru91": 2.28}, "height_of_its_Al_above_the_undisturbed_layer's_highest_heavy_atom_Å": 0.5, "bonded_neighbours_Å": {"Ru91": "C179 2.28, 9 Ru at 2.56 to 2.71", "O138": "C137 1.29, Al178 1.80", "Al178": "O190 1.73, O138 1.80, O152 1.81, C183 1.95", "C179": "H182 1.11, H181 1.11, H180 1.11, Ru91 2.28, Ru92 2.30, Ru96 2.32"}, "bader_charges_e": {"Ru91": 0.11, "O138": -1.41, "Al178": 2.53, "C179": -0.41}, "work_function_eV": 3.24, "dipole_e_Å": 1.6}], "positions_Å": {"the reaction's top": "Ru91 8.08 7.80 12.31; C137 4.59 6.07 15.11; O138 5.41 6.98 14.80; O152 7.20 5.23 16.15; Al178 7.39 7.05 16.37; C179 7.93 7.86 14.49; H180 8.95 8.08 14.79; H181 7.15 8.60 14.70; H182 7.62 6.82 14.39; C183 9.09 6.95 17.36; H184 9.43 7.88 17.81; H185 9.87 6.63 16.66; H186 9.03 6.20 18.15; C187 6.08 6.96 19.59; C188 6.47 8.16 18.75; C189 5.69 9.40 19.16; O190 6.25 7.90 17.38; H191 6.29 7.13 20.65; H192 6.65 6.07 19.28; H193 5.02 6.74 19.47; H194 7.54 8.37 18.92; H195 5.94 10.25 18.52; H196 4.61 9.22 19.08; H197 5.91 9.67 20.20"}}], "not_searched": ["The clean face's reaction AlMe₂(OiPr) → C₅H₁₂AlO* + H*, by C–H scission wasn't searched here."], "rates": {"celsius": [150, 250, 350], "gas_pressure_Pa": 10, "log10_collisions_with_a_site_per_second": [4.4, 4.3, 4.3], "the_whole_molecule": {"vibrations": "estimated", "entropy_of_adsorption_J_per_mol_K_at_250_C_and_1_bar": -261, "desorption": {"log10_prefactor_per_second_at_250_C": 21.8, "arrhenius_activation_energy_eV_at_250_C": {"r²SCAN+rVV10": 1.09}, "log10_rate_constant_per_second": {"r²SCAN+rVV10": [8.7, 11.2, 12.9], "rev-vdW-DF2": ["at once", "at once", "at once"], "optB88-vdW": [11.4, "at once", "at once"]}}, "log10_share_of_sites_taken_if_it_did_not_react": {"r²SCAN+rVV10": [-4.3, -6.9, -8.6], "rev-vdW-DF2": [-9.5, -11.1, -12.2], "optB88-vdW": [-7.0, -9.0, -10.4], "spread": [5.2, 4.2, 3.6]}}, "reactions": [{"equation": "AlMe₂(OiPr) → AlMe(OiPr)* + Me*"}, {"equation": "[C₂H₃O₂]* + AlMe₂(OiPr) → Me* + [C₂H₃O₂]AlMe(OiPr)*, where the inhibitor's group is in square brackets", "note": "By r²SCAN+rVV10 at 350 °C its product mostly falls back, so its rate rests on the assumed further step, and would be higher if that is quicker.", "vibrations": "estimated", "over_its_transition_state_from_the_bound_molecule": {"log10_prefactor_per_second_at_250_C": 12.4, "arrhenius_activation_energy_eV_at_250_C": {"r²SCAN+rVV10": 0.44, "rev-vdW-DF2": 0.43, "optB88-vdW": 0.4}, "log10_rate_constant_per_second": {"r²SCAN+rVV10": [7.1, 8.1, 8.8], "rev-vdW-DF2": [7.2, 8.2, 8.9], "optB88-vdW": [7.6, 8.5, 9.1], "spread": [0.5, 0.4, 0.3]}}, "log10_reverse_rate_constant_per_second": {"r²SCAN+rVV10": [-3.3, -0.4, 1.6], "rev-vdW-DF2": [-3.6, -0.6, 1.4], "optB88-vdW": [-3.1, -0.2, 1.8], "spread": [0.5, 0.4, 0.4]}, "log10_rate_of_first_reaching_its_product_per_site_per_second": {"r²SCAN+rVV10": [2.7, 1.2, 0.2], "rev-vdW-DF2": [-2.3, -2.9, -3.3], "optB88-vdW": [0.6, -0.6, -1.3], "spread": [5.0, 4.1, 3.5]}, "log10_rate_per_site_per_second_if_it_were_the_only_reaction": {"r²SCAN+rVV10": [2.7, 1.0, -1.4], "rev-vdW-DF2": [-2.3, -3.0, -4.7], "optB88-vdW": [0.6, -0.8, -3.1], "spread": [5.0, 4.0, 3.3]}}]}}, "run_times": ["annealing of the layer with the learned potential PET-MAD and D3(BJ), 2 runs (177 to 184 atoms): 504 to 628 s each on 16 vCPUs (AMD EPYC).", "search for the precursor's poses on the layer with the learned potential PET-MAD and D3(BJ), 2 runs (197 to 204 atoms): 1,087 to 1,234 s each on 16 vCPUs (AMD EPYC).", "search for the precursor's reaction in the layer with the learned potential PET-MAD and D3(BJ), 4 runs (197 to 204 atoms): 2,665 to 5,684 s each on 16 vCPUs (AMD EPYC).", "r²SCAN+rVV10 relaxation of a molecule in the DFT code, with the learned potential PET-MAD choosing the steps (20 atoms): 69 s on 8 vCPUs (Intel Xeon).", "r²SCAN+rVV10 single point of a molecule in the DFT code, with a search for lower electronic states (20 atoms): 40 s on 8 vCPUs (AMD EPYC).", "r²SCAN+rVV10 relaxation, with the learned potential PET-MAD choosing the steps, 13 runs (177 to 204 atoms): 134 to 1,155 s each on 16 vCPUs (AMD EPYC, Intel Xeon).", "anneals by molecular dynamics, and relaxations with a learned potential, and not DFT, 7 runs (197 to 204 atoms): 72 to 193 s each on one shared H100.", "a run of the DFT code that needed more memory, 9 runs (197 to 204 atoms): 1,008 to 2,999 s each on 16 vCPUs (AMD EPYC, Intel Xeon).", "r²SCAN+rVV10 single point, with a search for lower electronic states, 5 runs (197 to 204 atoms): 1,130 to 4,858 s each on 32 vCPUs (AMD EPYC, Intel Xeon).", "r²SCAN+rVV10 single point, with a search for lower electronic states, 7 runs (177 to 204 atoms): 2,153 to 4,498 s each on 16 vCPUs (AMD EPYC, Intel Xeon).", "r²SCAN+rVV10 held relaxation, with the learned potential PET-MAD choosing the steps (204 atoms): 530 s on 16 vCPUs (Intel Xeon).", "r²SCAN+rVV10 search for a saddle in the DFT code, with the learned potential PET-MAD choosing the steps, 4 runs (197 to 204 atoms): 481 to 2,054 s each on 16 vCPUs (AMD EPYC, Intel Xeon).", "rev-vdW-DF2 single point, with a search for lower electronic states, 9 runs (177 to 204 atoms): 966 to 1,965 s each on 16 vCPUs (AMD EPYC, Intel Xeon).", "optB88-vdW single point, with a search for lower electronic states, 11 runs (177 to 204 atoms): 988 to 2,179 s each on 16 vCPUs (AMD EPYC, Intel Xeon).", "rev-vdW-DF2 single point of a molecule in the DFT code, with a search for lower electronic states (20 atoms): 150 s on 8 vCPUs (Intel Xeon).", "optB88-vdW single point of a molecule in the DFT code, with a search for lower electronic states (20 atoms): 40 s on 8 vCPUs (AMD EPYC).", "rev-vdW-DF2 single point, with a search for lower electronic states, 3 runs (197 to 204 atoms): 607 to 902 s each on 32 vCPUs (AMD EPYC, Intel Xeon).", "optB88-vdW single point, with a search for lower electronic states (197 atoms): 956 s on 32 vCPUs (Intel Xeon)."]}